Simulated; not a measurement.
{"formula": "Mn(CO3)(O2)", "space_group": "P1", "property": "Bader charges", "method": {"name": "r²SCAN+U+rVV10 (U = 1.7 eV on Mn), with Bader's analysis of the density", "program": "our DFT code", "known_error": "In our tests on over 100 crystals, our DFT code's and VASP's mean charges of an element differed by 0.01 e in the median, and by about 0.3 e at most, in perchlorates, where our DFT code's match a calculation with all the electrons."}, "notes": ["Sites are numbered by element in the order of the structure's list, and are given only where an element's atoms differ by 0.05 e or more.", "A Bader charge is not an oxidation state: in a salt it's usually smaller, and in an alloy it also counts how the atoms share the space.", "Our own script averages the atoms' charges, and gives any maximum of the density on a bond between two like atoms of a non-metal or metalloid to those atoms.", "The remaining notes are on the crystal's structure and ground state.", "In our tests on oxides, the gap in r²SCAN with a U missed measured ones by 0.5 eV on average, and was about as often too wide as too narrow.", "r²SCAN+U+rVV10 can choose the wrong magnetic order, or give one to a crystal that really has none."], "caution": "The crystal's structure or ground state is in some doubt; see the notes after the results.", "values": {"mean_charges_e": {"Mn": 1.65, "C": 2.35, "O": -0.8}, "charges_of_unlike_sites_e": {"O1": -0.15, "O2": 0.02, "O3": -1.29, "O4": -1.32, "O5": -1.26}, "mean_basin_volumes_Å3": {"Mn": 10.0, "C": 3.0, "O": 14.5}}, "structure": {"cell": {"a": 3.316, "b": 4.639, "c": 5.701, "alpha": 80.35, "beta": 98.63, "gamma": 92.58}, "sites": [["Mn", "1a", 0, 0, 0], ["C", "1a", 0.5706, 0.5598, 0.9187], ["O", "1a", 0.1245, 0.0534, 0.3667], ["O", "1a", 0.0059, 0.2591, 0.4449], ["O", "1a", 0.4728, 0.684, 0.0899], ["O", "1a", 0.4967, 0.2811, 0.9223], ["O", "1a", 0.7648, 0.7059, 0.7629]], "relaxed_in": "r²SCAN+U+rVV10 (U = 1.7 eV on Mn)", "starting_structure": "a calculated one from the Alexandria database"}, "ground_state": {"method": "r²SCAN+U+rVV10", "program": "our DFT code", "energy_above_hull_meV_per_atom": 196, "magnetic_order": "antiferromagnetic"}, "notes_on_the_results": {"notes": ["The remaining notes are on the crystal's structure and ground state.", "The crystal's relaxation moved far from the starting structure.", "The crystal holds O₂ or O₃ units that are hardly reduced. They gain from oxygen's fitted energy without having reacted, so it looks more stable than it is."]}, "run_times": {"this_property": ["Our DFT code, r²SCAN+U+rVV10 single point with Bader charges (14 atoms, 240 k-points, spin-polarised): 57 s on 16 vCPUs (AMD EPYC)."]}}